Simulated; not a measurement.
{"formula": "Eu2AsI", "space_group": "R-3m", "property": "band gap", "method": {"name": "HSE06, without phonons or spin–orbit coupling", "program": "our DFT code", "known_error": "In our tests on three rock-salt chalcogenides of divalent europium, HSE06's gap was 1 to 1.5 eV narrower than the measured one, and we have no test on its other compounds."}, "notes": ["The least direct gap is taken within one spin.", "With divalent europium this gap depends on the code: VASP's is usually about 0.3 eV narrower than our DFT code's.", "Spin–orbit coupling, which is left out, may narrow this gap.", "In our tests on 207 iodides, it took 0.2 eV off the gap in the median, and up to 0.5.", "HSE06 with spin–orbit coupling isn't set up here for magnets.", "Coordinates of k are in the reciprocal axes of the conventional cell.", "The remaining notes are on the crystal's structure and ground state.", "r²SCAN can make the volume of a compound of divalent Eu 5% too small."], "caution": "The crystal's structure or ground state is in some doubt; see the notes after the results.", "structure": {"cell": {"a": 4.448, "c": 22.652}, "sites": [["Eu", "6c", 0, 0, 0.2647], ["As", "3a", 0, 0, 0], ["I", "3b", 0, 0, 0.5]], "relaxed_in": "r²SCAN+rVV10", "starting_structure": "a calculated one, made by putting other elements into a structure from the Materials Project or the Crystallography Open Database and relaxing it with the learned potential PET-OMat"}, "values": {"band_gap_eV": 0.75, "gap_type": "indirect", "valence_top_at": "Γ", "conduction_bottom_at": "zone-boundary point k = (0, 0.5, 1)", "least_direct_gap_eV": 0.98, "least_direct_gap_at": "zone-boundary point k = (0, 0.5, 1)", "band_gap_with_spin_orbit_eV": null}, "ground_state": {"method": "r²SCAN+rVV10", "program": "our DFT code", "energy_above_hull_meV_per_atom": 0, "band_gap_eV": 0.0, "band_gap_with_spin_orbit_eV": 0.0, "magnetic_order": "ferromagnetic"}, "notes_on_the_results": {"notes": ["Both edges belong to the majority spin.", "The structure was relaxed as a metal's, since r²SCAN+rVV10 leaves it no gap.", "The remaining notes are on the crystal's structure and ground state.", "r²SCAN puts europium's filled 4f states too high, which often closes a gap, and then makes its magnetic order unreliable. In that functional the crystal's electrons nearly fill whole bands, so the real one may well be a semiconductor.", "Spin–orbit coupling takes the ground state's density of states at the Fermi level from 0.33 to 1.04 per eV per atom. So large a change may come from a sharp peak, and is then unreliable.", "r²SCAN+rVV10 can choose the wrong magnetic order in a metal."]}, "run_times": {"this_property": ["Our DFT code, HSE06 single point with band energies, 2 runs (4 atoms, 108 k-points, bands at 5 k-points, spin-polarised): 35 to 40 s each on 16 vCPUs (Intel Xeon).", "Our DFT code, PBEsol+U single point (4 atoms, 25 k-points, spin-polarised): 5 s on 4 vCPUs (Intel Xeon).", "Our DFT code, HSE06 single point (4 atoms, 108 k-points, spin-polarised): 20 s on 16 vCPUs (Intel Xeon).", "Together these used 26 vCPU-minutes."]}}